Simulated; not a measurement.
{"formula": "Ca2BrCl3", "space_group": "C2/m", "property": "orbital make-up of the electronic states", "method": {"name": "r²SCAN+rVV10, with Löwdin's projections of the states", "program": "our DFT code", "known_error": "In our tests on 61 crystals, our DFT code and VASP agreed within 0.05 eV on a centre and 1 point on a share nine times in ten, but another choice of orbitals often changes a share by 10 to 60% of itself, and typically moves a centre by 0.1 eV, or by 0.3 for an early metal's d and 0.7 for a metal's p."}, "notes": ["Our DFT code projects the states on free atoms' orbitals, made orthogonal by Löwdin's method, and our own script averages over energy, so counts and shares are approximate.", "A shell's centre is the mean energy of the middle 80% of its filled states, over all its element's atoms, and its marks are the means around their 10% and 90% points. Its count includes its share of the bonds, so a formally empty shell has one too.", "Energies are from the valence-band top, and states are counted down to −17 eV. A shell may have gaps between its marks, so its centre is a mean and needn't be a level. Weight in a distant band can pull a mark far out, and the centre too.", "The shares of the highest filled and the lowest empty state are means over any states that are degenerate with them. Those within 0.3 eV can differ, since a flatter band nearby can outweigh that state.", "The rest of the states lies in shells that aren't named, such as most elements' outer s, or in no orbital, as between the atoms. Most metals' empty p shells aren't projected on, so their neighbours' counts and shares take in part of that weight.", "The empty d shell of Ca is projected on for the shares, and not for the counts.", "The d shell of Ca is wide enough to take in part of the neighbours' states, so its weight in the filled states can be too high.", "These states are calculated without spin–orbit coupling, which would split Br 4p.", "The remaining notes are on the crystal's structure and ground state.", "The gap of a halide in r²SCAN+rVV10 is typically 25 to 35% too narrow, by our tests."], "structure": {"cell": {"a": 16.473, "b": 4.148, "c": 11.64, "beta": 121.57}, "sites": [["Ca", "4i", 0.1286, 0, 0.3671], ["Ca", "4i", 0.3762, 0, 0.1057], ["Br", "4i", 0.065, 0, 0.6936], ["Cl", "4i", 0.1971, 0, 0.0733], ["Cl", "4i", 0.3175, 0, 0.4525], ["Cl", "4i", 0.4345, 0, 0.8176]], "relaxed_in": "r²SCAN+rVV10", "starting_structure": "a calculated one from the Alexandria database"}, "values": {"filled_shells": {"Br 4p": {"electrons_per_atom": 5.7, "centre_eV": -0.79, "lower_mark_eV": -2.0, "upper_mark_eV": -0.3}, "Cl 3p": {"electrons_per_atom": 5.8, "centre_eV": -1.63, "lower_mark_eV": -2.4, "upper_mark_eV": -0.8}}, "shares_within_0.3_eV_of_the_valence_band_top_percent": {"Br 4p": 66, "Cl 3p": 30, "Ca 3d": 3, "the rest": 2}, "shares_within_0.3_eV_of_the_conduction_band_bottom_percent": {"Ca 3d": 84, "Cl 3p": 4, "Br 4p": 1, "the rest": 11}, "shares_of_the_highest_filled_state_percent": {"Br 4p": 50, "Cl 3p": 48, "Ca 3d": 1, "the rest": 1}, "shares_of_the_lowest_empty_state_percent": {"Ca 3d": 84, "Cl 3p": 3, "Br 4p": 1, "the rest": 12}}, "ground_state": {"method": "r²SCAN+rVV10", "program": "our DFT code", "energy_above_hull_meV_per_atom": 23, "magnetic_order": "none"}, "run_times": {"this_property": ["Our DFT code, r²SCAN+rVV10 single point with density of states, 2 runs (12 atoms, 7×7×7 k-mesh, 14×14×14 k-mesh for the density of states): 49 s to 4.4 min each on 16 vCPUs.", "Of these, the runs added for the analysis of the shells (methods run: r²SCAN+rVV10) used 13 vCPU-minutes.", "Of these, the runs added for the analysis of the band edges (methods run: r²SCAN+rVV10) used 70 vCPU-minutes.", "A calculation may also rest on runs that weren't added for it."]}}